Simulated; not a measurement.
{"formula": "P4ON6", "space_group": "Pnnm", "property": "phonon spectrum", "method": {"name": "harmonic phonons by finite displacements in r²SCAN", "program": "Our DFT code for the forces and phonopy 4.13 for the interpolation, with our own scripts for the force constants and sums", "known_error": "In our tests of r²SCAN, 11 of 136 crystals with a measured structure had an imaginary mode, and in 7 crystals whose lowest mode was at 20i to 73i cm⁻¹, VASP's lay within 9 cm⁻¹ of it."}, "notes": ["The force constants are from frozen waves at 8 distinct wavevectors, on a superlattice that is at least 12 Å across.", "The LO–TO splitting is from Born charges and ε∞ found by perturbation theory in our DFT code with r²SCAN.", "The optical frequencies at Γ are without the shift of the longitudinal modes.", "The zone's boundary is listed only where a wave doubles the cell.", "The dispersion's lines are in the reciprocal axes of the conventional cell, and run from Γ up to the wave that doubles the primitive cell. A point with * is interpolated, which is least sure for the lowest branches, and can make a real mode imaginary. At ζ = 0 the longitudinal modes have their shift for that direction.", "A negative frequency is an imaginary one.", "Wavevectors q are in the reciprocal axes of the conventional cell.", "The remaining notes are on the crystal's structure and ground state.", "The gap in r²SCAN is typically 20 to 30% too narrow, by our tests."], "caution": "Some of these results are doubtful; see the notes after them.", "structure": {"cell": {"a": 6.115, "b": 6.859, "c": 6.839}, "sites": [["P", "4e", 0, 0, 0.1859], ["P", "4g", 0.2057, 0.36, 0], ["O", "2c", 0, 0.5, 0], ["N", "4g", 0.1021, 0.137, 0], ["N", "8h", 0.1754, 0.8795, 0.2986]], "relaxed_in": "r²SCAN", "starting_structure": "a calculated one from the Materials Project"}, "values": {"has_imaginary_modes": true, "most_imaginary_frequency_cm-1": -42, "most_imaginary_at": "q = (0, 1/2, 1/2)", "highest_frequency_cm-1": 1498, "optical_frequencies_at_gamma_cm-1": [80, 107, 108, 110, 121, 147, 233, 245, 255, 258, 272, 274, 279, 322, 344, 364, 376, 380, 386, 402, 418, 426, 426, 427, 434, 436, 437, 446, 457, 501, 552, 555, 576, 644, 650, 661, 671, 696, 762, 778, 784, 796, 799, 811, 819, 870, 908, 920, 953, 963, 996, 1039, 1068, 1175, 1223, 1305, 1307, 1350, 1351, 1354, 1388, 1390, 1440], "highest_longitudinal_frequency_at_gamma_cm-1": 1498, "frequencies_at_zone_boundary_cm-1": {"q = (0, 1/2, 1/2)": [-42, -42, 91, 91, 112, 112, 198, 198, 201, 201, 236, 236, 253, 253, 289, 289, 306, 306, 341, 341, 365, 365, 393, 393, 436, 436, 456, 456, 477, 477, 481, 481, 502, 502, 557, 557, 618, 618, 685, 685, 723, 723, 753, 753, 798, 798, 886, 886, 887, 887, 939, 939, 1017, 1017, 1072, 1072, 1182, 1182, 1306, 1306, 1362, 1362, 1364, 1364, 1464, 1464], "q = (1/2, 1/2, 0)": [-28, -28, 55, 55, 132, 132, 140, 140, 183, 183, 214, 214, 288, 288, 302, 302, 307, 307, 380, 380, 389, 389, 393, 393, 424, 424, 433, 433, 449, 449, 462, 462, 529, 529, 580, 580, 604, 604, 710, 710, 711, 711, 768, 768, 797, 797, 831, 831, 915, 915, 941, 941, 1015, 1015, 1052, 1052, 1225, 1225, 1305, 1305, 1351, 1351, 1397, 1397, 1418, 1418], "q = (1/2, 0, 0)": [-24, -24, 80, 80, 104, 104, 145, 145, 178, 178, 240, 240, 289, 289, 295, 295, 332, 332, 365, 365, 366, 366, 395, 395, 424, 424, 433, 433, 446, 446, 449, 449, 557, 557, 574, 574, 633, 633, 677, 677, 701, 701, 776, 776, 819, 819, 836, 836, 885, 885, 957, 957, 960, 960, 1113, 1113, 1214, 1214, 1305, 1305, 1352, 1352, 1362, 1362, 1463, 1463], "q = (0, 0, 1/2)": [35, 35, 47, 47, 114, 114, 141, 141, 174, 174, 272, 272, 275, 275, 297, 297, 314, 314, 351, 351, 380, 380, 385, 385, 400, 400, 443, 443, 453, 453, 510, 510, 510, 510, 563, 563, 645, 645, 647, 647, 724, 724, 772, 772, 803, 803, 838, 838, 922, 922, 960, 960, 991, 991, 1054, 1054, 1192, 1192, 1306, 1306, 1345, 1345, 1387, 1387, 1481, 1481], "q = (1/2, 1/2, 1/2)": [41, 41, 118, 118, 120, 120, 186, 186, 186, 186, 222, 222, 257, 257, 288, 288, 293, 293, 341, 341, 357, 357, 418, 418, 428, 428, 440, 440, 479, 479, 499, 499, 555, 555, 579, 579, 580, 580, 621, 621, 707, 707, 797, 797, 814, 814, 840, 840, 923, 923, 931, 931, 1014, 1014, 1064, 1064, 1200, 1200, 1304, 1304, 1331, 1331, 1414, 1414, 1440, 1440], "q = (1/2, 0, 1/2)": [46, 46, 95, 95, 127, 127, 148, 148, 229, 229, 241, 241, 242, 242, 274, 274, 320, 320, 322, 322, 379, 379, 410, 410, 430, 430, 435, 435, 472, 472, 483, 483, 557, 557, 576, 576, 581, 581, 655, 655, 688, 688, 798, 798, 813, 813, 865, 865, 885, 885, 942, 942, 971, 971, 1123, 1123, 1183, 1183, 1306, 1306, 1340, 1340, 1375, 1375, 1478, 1478], "q = (0, 1/2, 0)": [87, 87, 99, 99, 103, 103, 159, 159, 173, 173, 230, 230, 264, 264, 266, 266, 341, 341, 341, 341, 385, 385, 394, 394, 428, 428, 436, 436, 454, 454, 485, 485, 550, 550, 558, 558, 609, 609, 700, 700, 707, 707, 784, 784, 805, 805, 822, 822, 879, 879, 960, 960, 1004, 1004, 1077, 1077, 1209, 1209, 1306, 1306, 1352, 1352, 1372, 1372, 1432, 1432]}, "dispersion_cm-1": {"(ζ, 0, 0)": {"ζ = 0": [0, 0, 0, 80, 107, 108, 110, 121, 148, 233, 245, 255, 258, 272, 274, 279, 322, 344, 364, 380, 386, 390, 402, 418, 426, 426, 427, 434, 436, 437, 446, 457, 552, 555, 576, 578, 644, 650, 664, 671, 696, 762, 784, 785, 796, 799, 811, 819, 870, 908, 920, 956, 963, 996, 1039, 1175, 1198, 1223, 1305, 1307, 1350, 1351, 1354, 1388, 1440, 1474], "ζ = 1/4*": [38, 54, 72, 81, 101, 101, 120, 133, 139, 204, 218, 258, 285, 289, 294, 301, 321, 325, 359, 365, 380, 385, 387, 423, 424, 426, 427, 431, 441, 446, 450, 451, 551, 557, 576, 579, 628, 653, 666, 678, 689, 735, 779, 780, 803, 822, 823, 829, 863, 911, 926, 957, 962, 985, 1063, 1155, 1205, 1221, 1305, 1306, 1351, 1353, 1353, 1378, 1448, 1472], "ζ = 11/24*": [-26, -16, 76, 85, 100, 107, 137, 151, 171, 185, 229, 249, 287, 292, 294, 297, 327, 335, 363, 365, 366, 368, 389, 401, 424, 425, 432, 433, 446, 447, 448, 450, 555, 559, 573, 575, 631, 637, 676, 679, 696, 706, 776, 776, 816, 822, 835, 836, 880, 891, 952, 959, 960, 962, 1104, 1121, 1213, 1215, 1305, 1305, 1351, 1352, 1360, 1364, 1460, 1465], "ζ = 1/2": [-24, -24, 80, 80, 104, 104, 145, 145, 178, 178, 240, 240, 289, 289, 295, 295, 332, 332, 365, 365, 366, 366, 395, 395, 424, 424, 433, 433, 446, 446, 449, 449, 557, 557, 574, 574, 633, 633, 677, 677, 701, 701, 776, 776, 819, 819, 836, 836, 885, 885, 957, 957, 960, 960, 1113, 1113, 1214, 1214, 1305, 1305, 1352, 1352, 1362, 1362, 1463, 1463]}, "(0, ζ, 0)": {"ζ = 0": [0, 0, 0, 80, 107, 108, 110, 121, 147, 233, 245, 255, 258, 272, 274, 279, 322, 344, 364, 376, 385, 386, 402, 418, 426, 426, 431, 434, 436, 437, 446, 501, 505, 552, 555, 576, 644, 660, 661, 671, 696, 762, 778, 784, 796, 799, 812, 819, 870, 908, 920, 953, 996, 1025, 1068, 1124, 1175, 1223, 1305, 1307, 1350, 1351, 1354, 1390, 1431, 1440], "ζ = 1/4*": [60, 69, 82, 97, 105, 108, 125, 138, 146, 211, 226, 239, 243, 277, 277, 293, 330, 344, 347, 362, 377, 389, 399, 400, 426, 428, 436, 441, 442, 451, 458, 499, 517, 553, 555, 575, 614, 639, 678, 686, 706, 734, 779, 790, 800, 806, 817, 821, 864, 900, 933, 971, 985, 1022, 1069, 1103, 1190, 1220, 1305, 1307, 1352, 1353, 1357, 1386, 1431, 1437], "ζ = 1/2": [87, 87, 99, 99, 103, 103, 159, 159, 173, 173, 230, 230, 264, 264, 266, 266, 341, 341, 341, 341, 385, 385, 394, 394, 428, 428, 436, 436, 454, 454, 485, 485, 550, 550, 558, 558, 609, 609, 700, 700, 707, 707, 784, 784, 805, 805, 822, 822, 879, 879, 960, 960, 1004, 1004, 1077, 1077, 1209, 1209, 1306, 1306, 1352, 1352, 1372, 1372, 1432, 1432]}, "(0, 0, ζ)": {"ζ = 0": [0, 0, 0, 80, 107, 108, 112, 121, 147, 233, 245, 255, 258, 272, 274, 279, 322, 344, 364, 376, 380, 386, 411, 418, 426, 427, 434, 436, 437, 446, 457, 462, 501, 552, 555, 576, 644, 650, 661, 671, 696, 773, 778, 784, 796, 799, 811, 819, 908, 920, 953, 963, 984, 996, 1039, 1068, 1175, 1223, 1305, 1307, 1350, 1354, 1388, 1390, 1440, 1498], "ζ = 1/4*": [54, 60, 63, 83, 84, 102, 118, 137, 155, 209, 237, 256, 265, 287, 288, 293, 308, 313, 369, 375, 387, 394, 394, 400, 402, 412, 439, 439, 445, 451, 476, 480, 512, 545, 557, 579, 604, 649, 654, 686, 712, 742, 771, 788, 801, 802, 806, 841, 914, 923, 956, 963, 985, 996, 1043, 1064, 1179, 1213, 1305, 1307, 1348, 1348, 1387, 1389, 1456, 1495], "ζ = 1/2": [35, 35, 47, 47, 114, 114, 141, 141, 174, 174, 272, 272, 275, 275, 297, 297, 314, 314, 351, 351, 380, 380, 385, 385, 400, 400, 443, 443, 453, 453, 510, 510, 510, 510, 563, 563, 645, 645, 647, 647, 724, 724, 772, 772, 803, 803, 838, 838, 922, 922, 960, 960, 991, 991, 1054, 1054, 1192, 1192, 1306, 1306, 1345, 1345, 1387, 1387, 1481, 1481]}}, "density_of_states": {"bin_width_cm-1": 100, "percent_of_modes": [5, 8, 10, 11, 13, 7, 6, 6, 7, 7, 4, 2, 2, 9, 3], "percent_imaginary": 0.7}, "mean_frequency_cm-1": null, "zero_point_energy_meV_per_atom": null, "vibrational_entropy_J_per_K_mol_atoms": null, "isochoric_heat_capacity_J_per_K_mol_atoms": null}, "ground_state": {"method": "r²SCAN", "program": "our DFT code", "energy_above_hull_meV_per_atom": 0, "magnetic_order": "none"}, "notes_on_the_results": {"notes": ["There are imaginary modes at 3 of the 8 wavevectors that were calculated. The lowest calculated mode is 42i cm⁻¹ at q = (0, 1/2, 1/2). It has 54% of its kinetic energy on N and 41% on O. O moves furthest. So the crystal would distort at 0 K, unless zero-point motion prevents it. Heat can make such a structure stable, which harmonic phonons can't show.", "The sums over the modes don't count as values, since they need every mode to be real. With every imaginary mode, which is 0.7% of all, taken as a real one of the same size, the sums over the zone give a mean frequency of 629 cm⁻¹, a zero-point energy of 117.0 meV per atom, and at 298 K an entropy of 12.8 and a heat capacity of 13.6 J/(K·mol of atoms). The lowest gap in the spectrum runs from 1225 to 1304 cm⁻¹."]}, "run_times": {"this_property": ["Our DFT code, r²SCAN single point, 23 runs (22 atoms, 32 k-points): 12 to 18 s each on 4 vCPUs (AMD EPYC), summing to 5.9 min.", "Our DFT code, r²SCAN single point, 67 runs (44 atoms, 16 k-points): 8 to 17 s each on 16 vCPUs (AMD EPYC), summing to 13 min.", "Our DFT code, r²SCAN DFPT permittivity and Born charges with their ground state (22 atoms, 36 k-points, further k-points of its own for the field's response): 12 s on 16 vCPUs (AMD EPYC).", "phonopy, phonon spectrum and thermal properties from given force constants (22 atoms): 5 s on 4 vCPUs (AMD EPYC).", "phonopy, phonon density of states from given force constants (22 atoms): 3 s on 4 vCPUs (AMD EPYC).", "phonopy, phonon dispersion from given force constants (22 atoms): 2 s on 4 vCPUs (AMD EPYC).", "Together these used 4.1 vCPU-hours."]}}